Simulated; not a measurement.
{"formula": "YZnAsO", "space_group": "P4/nmm", "property": "point defect", "of": {"defect": "Cr on Zn's site"}, "method": {"name": "r²SCAN supercell at one k-point, searched from several starting structures in PBEsol, corrected for its size, and set against HSE06's band edges", "program": "VASP 6.6.1, with our DFT code for the band edges and the permittivity, and pydefect 0.10.1 for the correction", "known_error": "Twenty-nine levels of Ti to Cu, nearly all in tetrahedral semiconductors, were 0.2 eV from measured ones on average, but both in gaps of over 3.5 eV were 0.8 too high; formation energies were 0.5 eV off for Schottky and Frenkel pairs, nearly all in halides, and a like calculation of neutral oxygen vacancies was 0.8 eV off."}, "notes": ["Charges from +4 to −4 were calculated, in a supercell of 64 atoms whose images lie 11.1 Å apart. There, at one mean-value k-point, away from Γ, VASP relaxed 49 defect structures with PBEsol, and then, with r²SCAN, the best at each charge that the defect held. A relaxation stops, often at its first step in the second functional, once it is predicted to gain under 4 meV more in the first or 8 meV in the second, and that gain is counted. One that runs out of steps may have up to 50 meV left. The size correction (after Kumagai and Oba) uses a static permittivity of 18 to 29 by axis.", "Aligned by the mean electrostatic potential, HSE06's valence-band top lies 0.22 eV below r²SCAN's, and its conduction-band bottom 0.03 eV below r²SCAN's, whose gap is 1.60 eV with the supercell's settings. Unless it is said below, a deep level stays put while those edges move, so its depth changes by that edge's shift.", "The remaining notes are on the crystal's structure and ground state.", "The gap in r²SCAN is typically 20 to 30% too narrow, by our tests."], "caution": "Some of these results are doubtful; see the notes after them.", "values": {"host_band_gap_eV": 1.79, "stable_charges": [1, 0, -1], "further_charges_may_be_stable": true, "transition_levels": [{"charges": "+1/0", "above_valence_band_eV": 0.35, "below_conduction_band_eV": 1.45}, {"charges": "0/-1", "above_valence_band_eV": 0.54, "below_conduction_band_eV": 1.25}], "formation_energy_with_fermi_level_at_valence_band_top_eV": {"+1": 0.32, "0": 0.67, "-1": 1.21, "-2": 3.2, "-3": 5.28}, "formation_energy_with_fermi_level_in_mid_gap_eV": 0.32, "growth_for_these_energies": {"favours_the_defect": "most", "chemical_potentials_from_elements_at_0_K_eV": {"Cr": -0.2, "Zn": -0.07}, "in_equilibrium_with": ["solid Y₂O₃ from the Materials Project", "solid CrAs from the Materials Project", "solid YAs from the Materials Project", "solid CrZn₂ (structure by analogy)"]}, "unpaired_electrons": {"+1": 3, "0": 4, "-1": 5}}, "structure": {"origin_choice": 2, "cell": {"a": 3.938, "c": 8.88}, "sites": [["Y", "2c", 0.25, 0.25, 0.3783], ["Zn", "2a", 0.75, 0.25, 0], ["As", "2c", 0.25, 0.25, 0.8197], ["O", "2b", 0.75, 0.25, 0.5]], "relaxed_in": "r²SCAN", "starting_structure": "a calculated one from the Materials Project"}, "ground_state": {"method": "r²SCAN", "program": "our DFT code", "energy_above_hull_meV_per_atom": 0, "magnetic_order": "none"}, "notes_on_the_results": {"notes": ["At a charge of +1 and 0 the hole has a wide orbital made of the band's own states, so that hole's energy is counted from the valence-band top, and moves with it from r²SCAN to HSE06.", "At a charge of +1, with three unpaired electrons and 87% of the atoms' spin on one Cr, it has 4 As at 2.49 Å and 4 Zn at 2.80 to 2.82 Å, where Zn had 4 As at 2.54 Å and 4 Zn at 2.78 Å. At a charge of 0, with four unpaired electrons and 90% of the atoms' spin on one Cr, it has 4 As at 2.54 to 2.59 Å and 4 Zn at 2.78 Å, where Zn had 4 As at 2.54 Å and 4 Zn at 2.78 Å. At a charge of −1, with five unpaired electrons and 90% of the atoms' spin on one Cr, it has 4 As at 2.62 Å and 4 Zn at 2.75 Å, where Zn had 4 As at 2.54 Å and 4 Zn at 2.78 Å.", "The following capture's numbers are only for information, and aren't settled, since a carrier has a wide orbital, which so small a cell confines. At a charge of 0 the defect can capture an electron from the conduction-band bottom, which frees 1.25 eV. The atoms then move, by 2.1 amu^½ Å in mass-weighted distance, and give 0.22 eV to phonons, so the emission peaks at 1.03 eV. Of that relaxation, 0.12 eV is the correction for the cell's size, mostly for the ions' polarisation beyond it. The motion and its forces are only those within the cell. By the forces that set off that motion, the phonons' mean energy is 24 meV, and so the Huang–Rhys factor is 9.5. That makes the band 0.17 eV wide at half its height in the cold, and 0.26 eV at 300 K. The two states' parabolas cross 1.2 eV up, which is the classical barrier to capture without light. Any error in HSE06's gap passes into these energies.", "Where Cr has a partly filled d or f shell, its levels are less sure, since r²SCAN misplaces such a shell. At a charge of +4 a state with two unpaired electrons lay lowest in PBEsol, but had some of its charge in a band. So the one that was kept, with no unpaired electrons, may be an excited state, and that charge more stable than it seems.", "With the Fermi level at the valence-band top, the formation energy is 1.50 eV at a charge of +4, 0.90 eV at +3, 0.39 eV at +2 and 7.61 eV at −4. By these runs those charges are never stable, and in a larger cell the defect may not keep them.", "O₂ is taken as no richer than at 1000 K and 1 bar, and all else is at 0 K. With the Fermi level less than 0.58 eV below the conduction-band bottom its energy is below zero, so it would form until it had pushed the Fermi level back.", "At a charge of −2 and −3, where it isn't stable, the last carriers may be the band's own, which only so small a cell holds near the defect. The charge 0 is stable by only 0.10 eV, which is within this method's error, so it may not be stable at all. Only the nearest neighbours are listed, so longer bonds may be left out."]}, "run_times": {"this_property": ["Our DFT code, r²SCAN single point (8 atoms, 64 k-points): 6 s on 4 vCPUs (AMD EPYC).", "Our DFT code, HSE06 single point with band energies (8 atoms, 64 k-points, bands at 1 k-point): 26 s on 16 vCPUs (AMD EPYC).", "Our DFT code, r²SCAN single point with band energies (8 atoms, 128 k-points, bands at 4 k-points): 5 s on 4 vCPUs (AMD EPYC).", "Our DFT code, r²SCAN DFPT Γ-point phonons, permittivity and Born charges with their ground state (8 atoms, 100 k-points, 500-point k-mesh for the density and further k-points of its own for the field's response): 59 s on 16 vCPUs (AMD EPYC).", "pydefect, finite-size charge corrections, 56 runs: 2 to 4 s each on 4 vCPUs, summing to 2.0 min.", "Its runs, timed or not, include those on the perfect crystal, and any on an element, but not those behind its hull of competing phases."]}}